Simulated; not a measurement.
{"formula": "YScO3", "space_group": "Ibca", "property": "barrier to an ion's migration", "of": {"ion": "Y", "charge": 3, "mechanism": "vacancy", "path": "the easiest that leads in all three directions"}, "method": {"name": "r²SCAN in a supercell, on paths from nudged elastic bands in the learned potential PET-MAD", "program": "The DFT code, with UPET 0.3.1 and ASE 3.30 for the paths"}, "notes": ["The barrier is the least energy, above the lowest form of one isolated vacancy, at which the hops that were found join into one network in three directions. The energy to make the vacancy, its binding to other defects, and zero-point motion are left out.", "The supercell has 80 atoms and repeats every 10.2 Å, with the crystal's lattice held. The vacancy is made by removing Y³⁺, against a uniform background charge, so no polaron goes with it. A real vacancy may take a lower charge than that.", "The potential's own figures and the size corrections come from structures that the learned potential PET-MAD relaxed and DFT didn't. The potential was trained on r²SCAN, and has no notion of charge.", "Each energy has its own size correction, for the strain between the defect and its periodic copies, which the potential finds in a cell of 320 atoms. By a sum over point charges, the charge's interaction with its copies makes the barrier too high by about 5.6 eV divided by the static permittivity, which wasn't calculated.", "An element's sites are numbered in the order in which the structure lists them.", "The search follows a limited number of forms and hops, and can miss a lower path.", "Fixed settings of the search for hops, unless a run says otherwise: BFGS relaxes the defect's forms to 0.015 eV/Å or for 150 steps, whichever comes first. Each hop is first relaxed halfway along, in up to 5 of the roomiest ways past the atoms in between. Only hops that may bear on a barrier, and a few more, get a band, by one of those ways. Another way gets one only if its middle lies below that band's top, so a lower way can be missed. A band starts with 5 to 9 images between its ends, and has springs of 1 eV/Å² and the improved tangent. FIRE moves it to 0.3 eV/Å or for 25 steps, and then, with its top image climbing and looser limits for the others, to 0.04 eV/Å or for 80 steps. A band that passes a resting place is split there. A top image that hasn't settled is then moved on its own, by BFGS. A hop is given up if its ends relax to other places, if over 0.12 eV/Å is left on its top image, or if an atom jumps over 2.2 Å between images. In a larger cell BFGS relaxes each form and saddle to 0.01 eV/Å or for 110 steps, with a saddle kept from moving along its band. Any band still running 120 minutes into the search is stopped, and so is any relaxation at 180 minutes.", "Fixed settings of DFT's correction of a hop: it takes up to 10 quasi-Newton steps, which start from the potential's force constants and move no atom over 0.2 Å. They end once the next is predicted to change the energy by under 0.02 eV, or 0.06 after the last that is allowed, and that change is added. A saddle whose first forces reach 0.15 eV/Å (rms) is also tested by a step off it, if any step is left.", "The remaining notes are on the crystal's structure and ground state.", "The gap in r²SCAN is typically 20 to 30% too narrow, by our tests."], "caution": "Some of these results are doubtful; see the notes after them.", "values": {"barrier_in_all_three_directions_by_its_own_sites_alone_eV": 4.4, "hops_calculated_in_DFT": [{"between": "Y1 and Y1", "length_Å": 5.19, "direction": "in the bc plane", "saddle_above_the_lowest_form_eV": 4.4}], "energy_above_the_lowest_form_eV": {"Y1": 0.0, "Y2": 0.14}, "neighbours_of_the_moving_ion": {"at_the_limiting_saddle": "6 O at 2.10 to 2.39 Å and 3 Sc at 2.67 to 2.90 Å", "nearest_other_atom_there": "Sc at 3.13 Å", "nearest_O_there_had_they_not_moved": "1.97 to 2.46 Å", "nearest_O_when_it_is_on_its_lattice_site": "6 at 2.20 to 2.29 Å"}, "size_correction_in_the_barrier_eV": -0.35, "by_the_learned_potential_alone": {"barrier_in_all_three_directions_by_its_own_sites_alone_eV": 4.4, "energies_along_the_limiting_hop_without_size_correction_eV": [0.0, 0.57, 1.97, 4.01, 4.54, 4.75, 4.56, 4.13, 2.07, 0.54, 0.0], "limiting_hop_bows_by_Å": 0.3}}, "structure": {"cell": {"a": 10.187, "b": 10.213, "c": 10.293}, "sites": [["Y", "8d", 0.25, 0.0322, 0], ["Y", "8e", 0, 0.25, 0.0361], ["Sc", "8b", 0.25, 0.25, 0.25], ["Sc", "8c", 0.4626, 0, 0.25], ["O", "16f", 0.1098, 0.1505, 0.8744], ["O", "16f", 0.1163, 0.1082, 0.1616], ["O", "16f", 0.1577, 0.1224, 0.6182]], "relaxed_in": "r²SCAN", "starting_structure": "an ordered model of a disordered alloy, made by putting other elements into a structure from the Materials Project or the Crystallography Open Database and relaxing it with the learned potential PET-OMat"}, "ground_state": {"method": "r²SCAN", "program": "dft", "energy_above_hull_meV_per_atom": 38, "magnetic_order": "none"}, "notes_on_the_results": {"notes": ["Only hops between Y's own sites were tried, and the limiting one is 5.19 Å long, while Sc has like sites 3.37 Å from them. A path by way of those is probably lower, so this needn't be Y's real barrier. In three zinc-blende alloys, an ion's barrier by such long hops was 1.7 to 2.3 times that by short ones, at a composition where it had most of the sites.", "As the potential relaxes it, without DFT, the vacancy is lowest at Y1. It is 0.12 eV higher at Y2.", "The path also needs 1 other kind of hop, with a lower saddle, which this calculation left to the potential.", "On the potential's vacancy and saddle, r²SCAN found forces of 0.21 eV/Å (rms). Relaxing them in r²SCAN moved atoms by up to 0.07 Å. That took 1 step for the vacancy and 2 steps for the saddle.", "Of 10 candidate hops, the potential has a finished band for 3. With no correction for the cell's size, it has the limiting hop's top at 4.75 eV. The lowest hops that this calculation left to the potential are one from Y1 to Y2, of 3.86 Å, with its top at 1.75 eV; one from Y1 to Y2, of 3.40 Å, at 2.56 eV.", "The easiest path, which crosses the crystal along a, takes 1.72 eV, by a calculation that rests partly on structures which only the potential relaxed. The 1.72 eV is by Y's own sites alone, and a path by way of Sc's is probably lower.", "The potential's own barrier is rough, as any over 3 eV is, since a potential learns few cells that are so squeezed.", "In the supercell the potential has 1.75 eV for the saddle that limits its own easiest path, and on the same structures, with no atom moved, a second potential, PET-OMat, has 1.59 eV.", "The remaining notes are on the crystal's structure and ground state.", "Another structure of this formula, one from the Materials Project in space group Pnma, lies 23 meV per atom below the crystal."]}, "run_times": {"this_property": ["The learned potential PET-MAD, relaxations and nudged elastic bands for a vacancy's hops, then single points of the smaller cell in PET-OMat (79 atoms, at least 3 paths, minima and saddles relaxed again with 319 atoms): 6.8 min on 16 vCPUs (Intel Xeon).", "The learned potential PET-MAD, finite-difference Hessian to precondition DFT's steps, 3 runs (79 atoms): 60 to 62 s each on 4 vCPUs (Intel Xeon), summing to 3.0 min.", "r²SCAN single point, 8 runs (79 atoms, 1 k-point, charged cell): 24 to 29 s each on 4 vCPUs (AMD EPYC), summing to 3.4 min.", "Together these used 2.3 vCPU-hours."]}}